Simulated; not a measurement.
{"formula": "AgBi2Se3Cl", "space_group": "P2_1/m", "property": "point defect", "of": {"defect": "Er on Bi's site", "site": ["Bi", "2e", 0.1912, 0.25, 0.9329]}, "method": {"name": "DD-RSH-CAM supercell at one k-point, with the atoms held where r²SCAN+rVV10 left them after a search in PBEsol, and corrected for its size, with the 4f electrons of Er held in the core, as many as Er³⁺ has", "program": "VASP 6.6.1, with our DFT code for the band gap and the permittivities, and pydefect 0.10.1 for the correction", "known_error": "This sort of defect wasn't checked systematically, but donors' levels deeper than 0.1 eV were 0.4 eV from measured ones on average, and anion vacancies' 0.2 eV; any level at which the 4f shell of Er gains or loses an electron is missing, and so is any charge that needs one."}, "notes": ["Charges from +2 to −2 were calculated, in a supercell of 56 atoms whose images lie 11.5 Å apart. There, at one mean-value k-point, away from Γ, VASP relaxed 16 defect structures with PBEsol, and then, with r²SCAN+rVV10, the best at each charge that the defect held. A relaxation stops, often at its first step in the second functional, once it is predicted to gain under 4 meV more in the first or 8 meV in the second, and that gain is counted. One that runs out of steps may have up to 50 meV left. The size correction (after Kumagai and Oba) uses a static permittivity of 21 to 115 by axis. Of two sites it is on the one that is lowest at a charge of 0, by 0.45 eV in PBEsol. Its other charges were started only there, and on another site its levels may differ.", "The 4f electrons of Er are held in the core, so any band edge, level or trapping that they would bring is left out.", "An electron that might trap itself beside it wasn't sought. Only the nearest neighbours are listed, so longer bonds may be left out.", "The remaining notes are on the crystal's structure and ground state.", "r²SCAN+rVV10 puts Cu's and Ag's filled d levels too high, so such a compound's gap is typically 0.6 to 1.1 eV too narrow, and can close.", "With spin–orbit coupling a gap in r²SCAN+rVV10 is usually too narrow, so it needn't be nearer the real one than the gap without."], "values": {"host_band_gap_eV": 1.17, "stable_charges": [0], "transition_levels": []}, "structure": {"cell": {"a": 8.025, "b": 4.105, "c": 11.145, "beta": 104.13}, "sites": [["Ag", "2e", 0.0488, 0.25, 0.4136], ["Bi", "2e", 0.1912, 0.25, 0.9329], ["Bi", "2e", 0.5334, 0.25, 0.3425], ["Se", "2e", 0.0458, 0.25, 0.151], ["Se", "2e", 0.2024, 0.25, 0.6649], ["Se", "2e", 0.69, 0.25, 0.5884], ["Cl", "2e", 0.5948, 0.25, 0.9021]], "relaxed_in": "r²SCAN+rVV10", "starting_structure": "a measured one from the Crystallography Open Database"}, "ground_state": {"method": "r²SCAN+rVV10", "program": "our DFT code", "energy_above_hull_meV_per_atom": 0, "magnetic_order": "none"}, "notes_on_the_results": {"notes": ["VASP then ran DD-RSH-CAM on one of the defect's structures and on the perfect cell, with the atoms held. Those are the states that were stable in r²SCAN or might become so, and the hybrid hasn't tested any other charge. The valence-band top is the perfect cell's highest level, moved by r²SCAN's step from its k-point to the true top, and the gap of 1.2 eV is DD-RSH-CAM's by our DFT code. These values leave out spin–orbit coupling, which narrows the ground state's gap by 0.23 eV. DD-RSH-CAM's share of exact exchange falls from 100% at short range to 8% at long range, which is the inverse of the crystal's electronic permittivity, and is half way between at 0.4 Å.", "The defect is neutral at every Fermi level, with no level found in the gap. No positive state was found to be stable in the gap. No negative state was found to be stable in the gap.", "Counting from the valence-band top, the study from r²SCAN+rVV10's energies, in HSE06's gap of 1.1 eV, has no level in the gap.", "At a charge of 0, it has 3 Cl at 2.64 to 2.76 Å and 4 Se at 2.94 to 3.02 Å, where Bi had 4 Se at 2.80 to 3.01 Å and 3 Cl at 3.00 to 3.34 Å, and lies 0.4 Å off the site."]}, "run_times": {"this_property": ["Our DFT code, r²SCAN DFPT permittivity and Born charges with their ground state (14 atoms, 70 k-points, 270-point k-mesh for the density and further k-points of its own for the field's response): 3.1 min on 16 vCPUs (AMD EPYC).", "Our DFT code, RPA@r²SCAN dielectric matrix at one q-point with its ground state (14 atoms, 2 k-points, 1,485 empty bands, 150 eV screening cutoff): 44 s on 16 vCPUs (AMD EPYC).", "Our DFT code, DD-RSH-CAM single point, 2 runs (14 atoms, 48 k-points): 3.6 to 4.2 min each on 16 vCPUs (AMD EPYC).", "Our DFT code, DD-RSH-CAM's screened stand-in single point with band energies (14 atoms, 48 k-points, bands at 7 k-points): 5.8 min on 16 vCPUs (AMD EPYC).", "Our DFT code, r²SCAN single point (14 atoms, 30 k-points): 15 s on 4 vCPUs (AMD EPYC).", "Our DFT code, r²SCAN single point (14 atoms, 120 k-points): 10 s on 16 vCPUs (AMD EPYC).", "Our DFT code, r²SCAN single point with band energies, 2 runs (14 atoms, 70 k-points): 16 s (bands at 79 k-points) and 20 s (bands at 134 k-points) on 16 vCPUs (AMD EPYC).", "Our DFT code, r²SCAN single point with band energies, 3 runs (14 atoms, 70 k-points): from 20 s (bands at 5 k-points) to 22 s (bands at 10 k-points) on 4 vCPUs (AMD EPYC), summing to 63 s.", "Our DFT code, HSE06 single point with band energies (14 atoms, 48 k-points, bands at 6 k-points): 5.1 min on 16 vCPUs (AMD EPYC).", "Our DFT code, HSE06 single point (14 atoms, 48 k-points): 3.6 min on 16 vCPUs (AMD EPYC).", "Our DFT code, r²SCAN single point with band energies (14 atoms, 70 k-points, bands at 4 k-points): 19 s on 4 vCPUs (AMD EPYC).", "Our DFT code, r²SCAN DFPT Γ-point phonons, permittivity and Born charges with their ground state (14 atoms, 70 k-points, 270-point k-mesh for the density and further k-points of its own for the field's response): 5.3 min on 16 vCPUs (AMD EPYC).", "Our DFT code, r²SCAN DFPT Γ-point phonons with their ground state (14 atoms, 240 k-points): 2.6 min on 16 vCPUs (AMD EPYC).", "pydefect, finite-size charge corrections, 12 runs: 2 to 4 s each on 4 vCPUs, summing to 37 s.", "Its runs, timed or not, include those on the perfect crystal, and the semilocal search for the defect's structures."]}}